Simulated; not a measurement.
{"formula": "NiVO4", "space_group": "Cm", "property": "orbital make-up of the electronic states", "method": {"name": "r²SCAN+U (U = 2.4 eV on Ni and 1 eV on V), with Löwdin's projections of the states", "program": "our DFT code", "known_error": "In our tests on eleven compounds of Cr to Ni, VASP's U, which acts on other orbitals than our DFT code's, gave the d states 1 to 9 points more of the valence edge, in one made the lowest empty state another band's, and moved the d states' centre up by up to 0.4 eV and the anion's p down by up to 0.6 in the five where those were compared, while another choice of orbitals often changes a share by 10 to 60% of itself."}, "notes": ["Our DFT code projects the states on free atoms' orbitals, made orthogonal by Löwdin's method, and our own script averages over energy, so counts and shares are approximate.", "A shell's centre is the mean energy of the middle 80% of its filled states, over all its element's atoms, and its marks are the means around their 10% and 90% points. Its count includes its share of the bonds, so a formally empty shell has one too.", "What a shell has below the lowest energy that is counted, as in the 2s bands of N, O and F, is left out, so its count can be short.", "Energies are from the valence-band top, and states are counted down to −12 eV. A shell may have gaps between its marks, so its centre is a mean and needn't be a level. Weight in a distant band can pull a mark far out, and the centre too.", "The U lowers the filled states of the shell that it acts on and raises the empty ones, so these figures depend on its size.", "The shares of the highest filled and the lowest empty state are means over any states that are degenerate with them. Those within 0.3 eV can differ, since a flatter band nearby can outweigh that state.", "The rest of the states lies in shells that aren't named, such as most elements' outer s, or in no orbital, as between the atoms. Most metals' empty p shells aren't projected on, so their neighbours' counts and shares take in part of that weight.", "The remaining notes are on the crystal's structure and ground state.", "In our tests on oxides, the gap in r²SCAN with a U missed measured ones by 0.5 eV on average, and was about as often too wide as too narrow.", "r²SCAN+U can choose the wrong magnetic order, or give one to a crystal that really has none."], "caution": "The crystal's structure or ground state is in some doubt; see the notes after the results.", "structure": {"cell": {"a": 8.667, "b": 6.354, "c": 5.606, "beta": 129.81}, "sites": [["Ni", "2a", 0, 0, 0], ["Ni", "2a", 0.4834, 0, 0.73], ["V", "2a", 0.0346, 0, 0.5371], ["V", "2a", 0.5175, 0, 0.2851], ["O", "2a", 0.2924, 0, 0.7937], ["O", "2a", 0.3066, 0, 0.2967], ["O", "2a", 0.6581, 0, 0.1639], ["O", "2a", 0.684, 0, 0.6812], ["O", "4b", 0.4872, 0.3123, 0.7264], ["O", "4b", 0.4887, 0.3053, 0.2503]], "relaxed_in": "r²SCAN+U (U = 2.4 eV on Ni and 1 eV on V)", "starting_structure": "a calculated one from the Alexandria database"}, "values": {"filled_shells": {"Ni 3d": {"electrons_per_atom": 8.0, "centre_eV": -3.47, "lower_mark_eV": -5.7, "upper_mark_eV": -1.1}, "V 3d": {"electrons_per_atom": 2.8, "centre_eV": -3.86, "lower_mark_eV": -5.9, "upper_mark_eV": -1.4}, "O 2p": {"electrons_per_atom": 4.8, "centre_eV": -3.12, "lower_mark_eV": -5.7, "upper_mark_eV": -0.7}}, "shares_within_0.3_eV_of_the_valence_band_top_percent": {"O 2p": 76, "Ni 3d": 17, "V 3d": 4, "the rest": 3}, "shares_within_0.3_eV_of_the_conduction_band_bottom_percent": {"O 2p": 55, "Ni 3d": 33, "V 3d": 8, "the rest": 4}, "shares_of_the_highest_filled_state_percent": {"O 2p": 95, "V 3d": 3, "Ni 3d": 2}, "shares_of_the_lowest_empty_state_percent": {"O 2p": 57, "Ni 3d": 32, "V 3d": 7, "the rest": 4}, "other_spins_edge_below_the_valence_band_top_eV": 0.08, "other_spins_edge_above_the_conduction_band_bottom_eV": 1.14, "top_and_bottom_have_opposite_spins": false}, "ground_state": {"method": "r²SCAN+U", "program": "our DFT code", "energy_above_hull_meV_per_atom": 136, "magnetic_order": "ferromagnetic"}, "notes_on_the_results": {"notes": ["The remaining notes are on the crystal's structure and ground state.", "The crystal's relaxation began in space group I4_1md with 12 atoms in the primitive cell, and didn't keep that symmetry.", "The electrons with a U may settle in several states, and this is the lowest that a search found in this cell."]}, "run_times": {"this_property": ["Our DFT code, r²SCAN+U single point with density of states (24 atoms, 144 k-points, 847-point k-mesh for the density of states, spin-polarised): 5.8 min on 16 vCPUs (AMD EPYC)."]}}